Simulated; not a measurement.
{"material": "amorphous Hf₈₉La₁₁ oxynitride with 5% N", "family": "amorphous high-κ oxides", "design": {"base": "Hf", "second": "La", "second_percent": 11, "third": null, "third_percent": 0, "fourth": null, "fourth_percent": 0, "nitrogen": 5}, "nominal_atomic_percent": {"Hf": 30.72, "La": 3.8, "N": 3.27, "O": 62.21}, "method": "One cell of this glass, which learned potentials quenched from the melt and DFT then relaxed. One cell's values scatter about the glass's. Springs kept the hot anions from pairing. So fast a quench leaves more disorder than a real glass has, and the composition may really crystallise or unmix. VASP then calculated the cells in r²SCAN+rVV10 at one k-point, without spin. A learned potential proposes how the ions follow a strain or a field, and directions in which it slides are pinned. That can leave one cell's modulus a fifth too high. The moduli are Voigt's averages, an upper bound. Neighbours are counted within 1.32 times the cation's usual distance to its three nearest anions, and their means are over the cations. The mean bond length averages each kind of bond's median. The formation energy is from the elements' crystals and molecules, with no correction. The electrons' responses are plain r²SCAN's. The spectrum is of independent electrons on a finer mesh, with the empty bands raised by HSE06's shift. Tauc's line is fitted where α is 30,000 to 200,000 per cm, and no gap is given where it ends well below the cells' lowest transitions. The index is at 633 nm, from ε∞ in a finite field, with that spectrum's dispersion.", "check_against_measurements": {"summary": "Against measurements on dense films and bulk glasses of oxides and oxynitrides, this method's mean error, and its root-mean-square error in a change, were: density 1% low and 5% (45 cases); Young's modulus 18% low and 21% (29 cases); index 1% high and 3% (34 cases); dielectric constant κ 3% low and 37% (76 cases); Tauc gap 13% low and 23% (31 cases, and 1 with no value). Over amorphous materials of all sorts, they were 1% high and 2% for 50 bond lengths, and 1% high and 13% for 53 coordination numbers. No formation energy or thermal conductivity was compared.", "properties": {"density": {"bar": "met", "least_change_taken_as_resolved": "12%"}, "Young's modulus": {"bar": "missed, with an error in a change of 21% (23% among films), against a bar of 11% and 64% for predicting no change", "least_change_taken_as_resolved": "26%"}, "refractive index": {"bar": "missed, with an error in a change of 4.1% among films, against a bar of 3.5% and 19% for predicting no change", "least_change_taken_as_resolved": "7%"}, "dielectric constant κ": {"bar": "missed, with an error in a change of 37% (45% among films), against a bar of 15% and 90% for predicting no change", "least_change_taken_as_resolved": "57%"}, "Tauc gap": {"bar": "missed, with an error in a change of 23%, against a bar of 9% and 39% for predicting no change", "least_change_taken_as_resolved": "26%"}, "mean bond length": {"bar": "missed, with an error in a change of 2.7% among films, against a bar of 2% and 22% for predicting no change", "least_change_taken_as_resolved": "4%"}, "mean coordination number": {"bar": "missed, with an error in a change of 13% (15% among films), against a bar of 10% and 69% for predicting no change", "least_change_taken_as_resolved": "17%"}}}, "atoms_in_the_cell": {"Hf": 31, "La": 3, "N": 3, "O": 62}, "density_g_per_cm3": 8.947, "youngs_modulus_gpa": 143.399, "mean_coordination": 6.265, "mean_bond_length_angstrom": 2.158, "formation_energy_ev_per_atom": -3.621, "static_dielectric_constant": 18.613, "refractive_index": 2.098, "tauc_gap_ev": 4.839, "bulk_modulus_gpa": 131.255, "shear_modulus_gpa": 54.404, "electronic_dielectric_constant": 4.26, "hse06_gap_between_levels_at_gamma_ev": 4.908, "failures": [], "structure_from_the_learned_potential": {"cubic_cell_side_angstrom": 10.922, "positions_angstrom": {"Hf": [[1.721, 10.715, 3.126], [6.886, 3.416, 8.933], [2.344, 6.42, 7.043], [2.271, 3.033, 9.427], [7.515, 8.366, 2.92], [0.635, 0.181, 9.083], [6.991, 2.45, 3.014], [4.566, 5.792, 9.899], [7.644, 8.681, 6.117], [10.537, 2.904, 3.21], [9.63, 6.302, 8.473], [9.888, 3.129, 9.003], [7.928, 0.339, 8.236], [10.905, 8.532, 6.443], [5.504, 5.275, 2.02], [0.991, 3.458, 6.332], [0.985, 5.102, 0.535], [8.669, 3.659, 5.94], [10.895, 6.086, 3.698], [4.185, 3.376, 6.784], [5.343, 0.295, 5.248], [6.027, 5.938, 5.182], [10.652, 8.288, 0.722], [4.355, 0.806, 9.611], [2.8, 7.751, 1.767], [5.379, 10.437, 2.155], [7.389, 8.628, 10.423], [5.08, 8.539, 8.139], [2.576, 9.94, 6.131], [3.026, 5.051, 4.111], [4.018, 2.327, 1.636]], "La": [[9.462, 0.376, 4.985], [9.146, 0.723, 0.803], [8.43, 5.045, 0.625]], "N": [[8.333, 2.457, 7.645], [2.241, 8.045, 5.931], [10.623, 2.505, 5.192]], "O": [[3.318, 10.896, 4.533], [7.068, 9.207, 8.266], [0.614, 3.119, 10.628], [6.149, 4.943, 10.757], [0.853, 4.253, 2.453], [3.888, 2.718, 10.589], [3.493, 9.572, 2.229], [2.335, 4.348, 7.759], [8.583, 9.318, 4.368], [8.335, 2.92, 10.385], [5.927, 3.274, 1.548], [10.744, 0.877, 2.8], [4.609, 6.347, 3.597], [0.796, 10.252, 5.004], [4.211, 6.582, 0.887], [5.899, 7.626, 6.463], [3.71, 6.987, 8.399], [6.375, 4.438, 3.742], [5.186, 1.342, 3.291], [4.499, 10.119, 6.783], [6.305, 8.949, 1.233], [7.381, 0.567, 2.251], [3.662, 4.173, 2.431], [7.793, 10.539, 10.193], [7.945, 2.229, 4.746], [6.008, 9.595, 3.919], [9.728, 1.027, 9.286], [9.475, 10.035, 7.055], [1.282, 5.334, 5.324], [2.392, 1.417, 2.256], [10.464, 5.205, 10.059], [0.554, 7.037, 7.826], [4.341, 9.792, 9.473], [5.91, 7.408, 9.679], [3.5, 1.96, 8.021], [1.98, 6.509, 3.071], [7.157, 6.521, 1.931], [5.382, 2.122, 5.943], [9.052, 7.493, 6.972], [5.094, 4.309, 8.422], [9.581, 4.678, 4.18], [7.461, 7.156, 4.555], [9.098, 7.527, 10.091], [10.234, 4.47, 7.304], [1.487, 7.171, 0.326], [8.202, 4.991, 8.933], [10.903, 9.91, 10.53], [7.125, 10.773, 6.232], [4.881, 0.684, 0.644], [4.057, 5.376, 5.916], [1.236, 9.926, 7.652], [10.332, 6.356, 1.699], [8.846, 2.947, 2.114], [2.75, 3.216, 5.258], [2.228, 0.879, 9.931], [0.705, 2.242, 8.07], [0.996, 9.03, 2.13], [2.637, 4.92, 10.343], [10.571, 7.637, 4.736], [7.065, 4.735, 6.374], [8.876, 8.929, 1.449], [6.204, 1.42, 8.903]]}}, "structure_relaxed_by_dft": {"cubic_cell_side_angstrom": 10.903, "positions_angstrom": {"Hf": [[1.725, 10.687, 3.129], [6.916, 3.434, 8.613], [2.351, 6.414, 7.057], [2.265, 3.024, 9.424], [7.505, 8.343, 2.943], [0.646, 0.179, 9.063], [6.992, 2.44, 2.985], [4.537, 5.795, 9.921], [7.611, 8.66, 6.122], [10.537, 2.88, 3.164], [9.623, 6.293, 8.431], [9.884, 3.117, 8.962], [7.934, 0.321, 8.225], [10.888, 8.518, 6.392], [5.505, 5.303, 2.045], [0.987, 3.453, 6.314], [0.949, 5.088, 0.52], [8.665, 3.674, 5.848], [10.89, 6.057, 3.66], [4.163, 3.388, 6.787], [5.344, 0.299, 5.256], [6.006, 5.9, 5.232], [10.611, 8.267, 0.693], [4.394, 0.844, 9.61], [2.738, 7.773, 1.732], [5.359, 10.414, 2.17], [7.381, 8.602, 10.438], [5.07, 8.528, 8.157], [2.58, 9.914, 6.132], [3.02, 5.075, 4.12], [4.026, 2.338, 1.667]], "La": [[9.44, 0.377, 4.996], [9.138, 0.712, 0.787], [8.362, 4.995, 0.553]], "N": [[8.412, 2.409, 7.523], [2.277, 8.011, 5.896], [10.604, 2.513, 5.154]], "O": [[3.322, 10.875, 4.532], [7.065, 9.18, 8.252], [0.593, 3.085, 10.625], [6.089, 5.047, 10.861], [0.886, 4.245, 2.456], [3.863, 2.719, 10.606], [3.468, 9.579, 2.231], [2.309, 4.341, 7.75], [8.589, 9.279, 4.391], [8.262, 2.933, 10.223], [5.927, 3.298, 1.561], [10.721, 0.856, 2.797], [4.633, 6.337, 3.669], [0.796, 10.212, 5.004], [4.157, 6.582, 0.934], [5.88, 7.581, 6.495], [3.688, 6.998, 8.426], [6.416, 4.431, 3.782], [5.185, 1.351, 3.305], [4.506, 10.095, 6.783], [6.289, 8.931, 1.261], [7.375, 0.548, 2.26], [3.682, 4.175, 2.472], [7.757, 10.515, 10.183], [7.947, 2.213, 4.707], [6.01, 9.582, 3.943], [9.718, 1.023, 9.277], [9.464, 10.019, 7.06], [1.261, 5.324, 5.306], [2.39, 1.428, 2.278], [10.433, 5.147, 9.984], [0.553, 7.029, 7.789], [4.361, 9.805, 9.487], [5.897, 7.41, 9.697], [3.497, 1.969, 8.027], [1.983, 6.51, 3.046], [7.18, 6.516, 1.969], [5.383, 2.126, 5.977], [9.044, 7.482, 6.934], [5.035, 4.312, 8.458], [9.551, 4.654, 4.127], [7.43, 7.127, 4.591], [9.106, 7.516, 10.063], [10.203, 4.475, 7.252], [1.45, 7.161, 0.284], [8.139, 5.042, 8.877], [10.883, 9.91, 10.524], [7.125, 10.76, 6.224], [4.911, 0.707, 0.664], [4.04, 5.375, 5.95], [1.226, 9.891, 7.638], [10.324, 6.311, 1.655], [8.845, 2.933, 2.047], [2.751, 3.227, 5.252], [2.249, 0.867, 9.905], [0.715, 2.221, 8.044], [0.971, 9.023, 2.114], [2.612, 4.909, 10.336], [10.561, 7.612, 4.686], [6.951, 4.576, 6.496], [8.845, 8.905, 1.444], [6.216, 1.434, 8.82]]}}, "run_times": ["melt and quench on the learned potential PET-MAD-S 1.6 (with VASP's single points, to correct its pressure), 6 runs (99 to 101 atoms): 6,794 to 8,739 s each on 4 vCPUs (AMD EPYC).", "r²SCAN+rVV10 relaxation in VASP, 6 runs (99 to 101 atoms): 507 to 7,673 s each on 16 vCPUs (AMD EPYC).", "r²SCAN response to a field in VASP, 4 runs (99 to 101 atoms): 1,934 to 3,340 s each on 16 vCPUs (AMD EPYC).", "r²SCAN+rVV10 force constants in VASP, 4 runs (99 to 101 atoms): 767 to 1,514 s each on 16 vCPUs (AMD EPYC, Intel Xeon).", "r²SCAN+rVV10 elastic constants in VASP, 6 runs (99 to 101 atoms): 1,106 to 1,808 s each on 16 vCPUs (AMD EPYC, Intel Xeon).", "HSE06 levels in VASP, 4 runs (99 to 101 atoms): 192 to 470 s each on 16 vCPUs (AMD EPYC).", "r²SCAN optical spectrum in VASP, 4 runs (99 to 101 atoms): 657 to 1,024 s each on 16 vCPUs (AMD EPYC, Intel Xeon)."]}